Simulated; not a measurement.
{"formula": "GdVO4", "space_group": "I4_1/amd", "property": "the elastic constants, and the bulk, shear and Young's moduli", "method": {"name": "small strains, starting from the crystal as relaxed in r²SCAN+D3", "program": "our DFT code", "run_in": "r²SCAN+D3", "as_run": ["Our DFT code strained the relaxed crystal, in r²SCAN+D3."], "in_general": "The cell is strained slightly along each independent direction, its atoms are relaxed, and the elastic constants are read from the stresses, in the ground state's own method and magnetic order. The moduli are Hill's means for a dense polycrystal at 0 K. They say how a perfect crystal gives at first, and nothing of when it yields or breaks. Our DFT code, VASP or ABINIT gives the forces and stresses, and our own scripts fit the constants to them. Outside our DFT code they also relax the atoms, and they correct VASP's stress for its cutoff."}, "notes": ["Our DFT code strained the relaxed crystal, in r²SCAN+D3."], "caution": "Some of these results are doubtful; see the notes after them.", "values": {"bulk_modulus_in_GPa": 138, "shear_modulus_in_GPa": 49, "Young's_modulus_in_GPa": 131}, "structure": {"origin_choice": 2, "cell": {"a": 7.19, "c": 6.329}, "sites": [["Gd", "4a", 0, 0.75, 0.125], ["V", "4b", 0, 0.25, 0.375], ["O", "16h", 0, 0.0672, 0.2032]], "relaxed_in": "r²SCAN+D3", "starting_structure": "a measured one from the Crystallography Open Database"}, "notes_on_the_results": {"notes": ["Elastic constants in GPa (atoms relaxed under strains of about 1%, x along a and y in the plane of a and b): C₁₁ = 250, C₁₂ = 47.4, C₁₃ = 87.0, C₃₃ = 318, C₄₄ = 46.2, C₆₆ = 13.7.", "A polycrystal, by Hill's mean: bulk modulus 138 GPa, shear modulus 48.8 GPa, Young's modulus 131 GPa, Poisson's ratio 0.34. The crystal is so anisotropic that the mean is only a rough guide, since Reuss's and Voigt's bounds put the shear modulus between 36.6 and 61.0 GPa."]}, "run_times": {"this_calculation": ["Our DFT code, r²SCAN+D3 relaxation in a fixed cell for the elastic constants, 5 runs (12 atoms, 5×5×5 k-mesh, spin-polarised): from 14 s (2 steps) to 39 s (5 steps) on 16 vCPUs (AMD EPYC), summing to 2.1 min."]}}